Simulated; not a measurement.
{"formula": "NpB4", "space_group": "P4/mbm", "property": "a calculation that gave no result", "of": {"calculation": "a slab", "settings": {"faces": 3, "most_electrons": 2100, "hybrid_electrons": 1200, "states": true, "thickness": 12, "hybrid": false}, "face": "(2 2 1)", "cut": "2 of 2"}, "method": {"name": "a slab, for the crystal as relaxed in r²SCAN", "program": "dft"}, "notes": ["The remaining notes are on the crystal's structure and ground state.", "A partly filled 5f shell has several states in r²SCAN, and a calculation can end in one that is up to 0.1 eV per atom above the lowest, with another gap and another ranking of the magnetic orders. In our tests, r²SCAN's volumes for metals with moments on uranium, plutonium or americium ran from 6% too small to 15% too large.", "The ground state's moments on neptunium are the spins alone, without the orbital moments that spin–orbit coupling brings. The real moments on neptunium, and their order, may be quite different, and in many such metals they vanish.", "DFT can miss strong correlation in the 5f bands of neptunium, so the real states at the Fermi level may be quite different.", "r²SCAN can give a metal moments that are too large, or that the real one lacks, and can choose the wrong order."], "structure": {"cell": {"a": 7.129, "c": 4.056}, "sites": [["Np", "4g", 0.1831, 0.6831, 0], ["B", "4e", 0, 0, 0.2021], ["B", "4h", 0.4127, 0.9127, 0.5], ["B", "8j", 0.0397, 0.1759, 0.5]], "relaxed_in": "r²SCAN", "starting_structure": "a calculated one from the Materials Project"}, "ground_state": {"method": "r²SCAN", "program": "dft", "energy_above_hull_meV_per_atom": 0, "magnetic_order": "antiferromagnetic"}, "notes_on_the_results": {"notes": ["The slab of (2 2 1) gave no values. A run needed more time or memory than it was given."]}, "run_times": {"this_calculation": ["The learned potential PET-OMat, first guess at the structure, which DFT may not use (40 atoms): 11 s on 4 vCPUs (Intel Xeon).", "The learned potential PET-OMat, screening and relaxations of candidate slabs, 5 runs: from 9 s (at most 96 atoms) to 7.1 min (at most 200 atoms, 9 faces) on 16 vCPUs, summing to 12 min.", "r²SCAN relaxation in a fixed cell, with its SCF unconverged, 3 runs (120 atoms, 16 k-points, spin-polarised, cell with vacuum): 62 min to 3.2 h each on 16 vCPUs (AMD EPYC), summing to 5.9 h.", "r²SCAN relaxation in a fixed cell (120 atoms, 16 k-points, spin-polarised, cell with vacuum, 7 steps): 4.1 h on 32 vCPUs (AMD EPYC).", "r²SCAN relaxation in a fixed cell, 2 runs (spin-polarised, cell with vacuum): 49 min (80 atoms, 30 k-points, 7 steps) and 3.2 h (120 atoms, 20 k-points, 8 steps) on 16 vCPUs (AMD EPYC).", "r²SCAN single point, with its SCF unconverged, 2 runs (120 atoms, 36 k-points, spin-polarised, cell with vacuum): 63 min to 1.7 h each on 32 vCPUs (AMD EPYC).", "r²SCAN single point, with its SCF unconverged (80 atoms, 56 k-points, spin-polarised, cell with vacuum): 59 min on 16 vCPUs (AMD EPYC).", "r²SCAN single point, out of memory (120 atoms, 36 k-points, spin-polarised, cell with vacuum): 7 s on 32 vCPUs (AMD EPYC).", "r²SCAN relaxation in a fixed cell, out of memory (120 atoms, 16 k-points, spin-polarised, cell with vacuum): 4 s on 32 vCPUs (AMD EPYC).", "r²SCAN single point, 2 runs (spin-polarised, cell with vacuum): 39 min (80 atoms, 56 k-points) and 74 min (120 atoms, 42 k-points) on 32 vCPUs (AMD EPYC).", "r²SCAN single point, 2 runs (40 atoms, spin-polarised): 4.6 min (560 k-points) and 6.2 min (546 k-points) on 16 vCPUs (AMD EPYC).", "Together these used 459 vCPU-hours."]}}